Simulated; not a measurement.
{"property": "capture of carriers at a defect's level", "host": "zinc-blende ZnTe", "formula": "ZnTe", "space_group": "F-43m", "defect": "Bi on a site of Zn", "symbol": "Bi_Zn", "level": "(+1/0)", "series": ["Capture at the levels of Bi_Zn in zinc-blende ZnTe", "Capture at the (+1/0) level of Bi_Zn in zinc-blende ZnTe, alone and with a neighbouring defect", "Capture at the (+1/0) level of defects on a site of Zn in zinc-blende ZnTe", "Capture at the (+1/0) level of Bi on a cation's site, in several hosts"], "method": "Every value is calculated by DFT, and not measured, in our plane-wave PAW DFT code. Each is under its method's name: the screened hybrid HSE06; DD-r²SCAN, which is r²SCAN with a share of 1/ε∞ = 0.127 of unscreened exact exchange; the middle-range hybrid HISS; or plain r²SCAN, whose gap is too narrow. The cell has 216 sites, on r²SCAN's lattice, with one mean-value k-point and smooth cutoffs centred on 330 eV (HSE06 and HISS) and 540 eV (DD-r²SCAN and r²SCAN). The defect's runs and the band edges take large frozen cores for Te. Each charge's start came from a search of many sites, shapes and spins in r²SCAN and HSE06. HSE06 relaxed those starts. To find two states that a downhill path joins, one charge's structure is then given the other charge and relaxed. Each method relaxed both states at those spins, and followed each along the line through the minima, with closed shells kept unpolarised. Lower electronic states were searched for at both minima's structures, and not at the other points. The points take a looser SCF tolerance than the default, which moved a test's energy by under 0.2 meV. Where the carrier leaves its orbital on the defect, the difference of the two curves is extended as a straight line. Levels have Kumagai and Oba's correction (Phys. Rev. B 89, 195205), and count from that method's own band edges. The ions beyond the cell are added, as a second vibration that a point charge displaces, to the relaxation energies, Huang–Rhys factors, light, barriers and cross-sections. Cross-sections follow Alkauskas, Yan and Van de Walle (Phys. Rev. B 90, 075202), on each method's anharmonic curves. All take HSE06's electron–phonon coupling with the bands within 26 meV of the edge, uncorrected for the cell's charge, and a point charge's Sommerfeld factor at HSE06's harmonic mean mass. That analysis is by our own code. There is no spin–orbit coupling, dispersion term, vibrational entropy or narrowing of the gap by vibrations.", "lab_check": {"result": "This kind missed most of the marks that were set before it was compared with measurements. Only its levels passed. The figures are HSE06's, mostly for Si, Ge and GaN, and no gate oxide or silicon nitride was checked.", "levels": "Passed in HSE06 and DD-r²SCAN, and missed in the other two. 55 of 57 were found, and missed by 0.13 eV on average (10% of the gap), and by up to 0.67. DD-r²SCAN's missed by 0.13, HISS's by 0.18 and r²SCAN's by 0.28. Differences within a host missed by 0.14 eV, which is 90% of their mean size, though those over 0.2 eV had the right sign in 93% of pairs. The only three in oxides (Ga₂O₃ and ZnO) were all about 0.4 eV too shallow (34 to 71% of their depth). HSE06's gaps of GaN and AlN are 8% too narrow, and the other hybrids' 5 to 16% too wide. Oxides' gaps may be further off.", "relaxation_energies": "Missed. 20 were too large by 0.17 eV on average (53% of the measured mean), as an offset and not a factor, and the other hybrids' were larger still. In GaN about 0.07 eV of that comes from how the measured ones are defined. Changes within a host were good to 28%, and those over 0.1 eV had the right sign in 96% of pairs. Ten phonon energies were 37% too low, largely as they leave out the ions beyond the cell.", "light": "Missed. All 16 energies were too low, by 0.45 eV on average (17%; DD-r²SCAN's missed by 12% and HISS's by 11%) and by up to 1.3 in ZnO, though changes over 0.2 eV within a host all had the right sign. Ten widths in GaN were within 11% on average, but their order was unreliable.", "cross_sections": "Missed badly. 30 of 44 got a value. The 16 that release under three times their relaxation energy were off by a median factor of 10, and by up to 10⁵. The other 14 were off by a median factor of about 6,000, and by up to 10¹⁰ or more, nearly all too low, as were all 7 at attractive centres.", "barriers": "Missed. The cross-sections' own had a value for only 11, which missed by 0.02 eV on average, or as much as their size. Of the 16 classical barriers on the curves, 8 were under 0.1 eV, and the rest were 0.12 to 2.3 eV. So a high barrier or a small cross-section here doesn't show that the real capture is slow."}, "known_error": "A random sample, of 69 levels of 25 defects, was repeated in HSE06 in a cell about twice as large, at one k-point. In gaps over 2 eV the levels moved by 0.3% of the gap on average, the relaxation energies by 1.5% of their mean and the barriers by 5% of theirs. In narrower gaps those were 1.3%, 7% and 27%, the last mostly in a few cases. Cross-sections typically moved under twofold, but at worst by over 10⁵ (in Ge). By the later, fuller set of those repeats, about one in nine distances between the minima, and one in seven Huang–Rhys factors, moved by 10% or more. Searching 26 crossings in all coordinates changed their barriers by about 20% of their mean, and lowered 5 by over 0.1 eV. In a small cell, VASP's HSE06 repeated 172 sums of the two relaxation energies to 0.3% of their mean in the wider gaps, and to 0.5% in the narrower. In one more it ended in another electronic state, and was 55% higher. A barrier that rests on an extended curve is rough. Searching 47 defects again, with three times the random moves, found a state that was over 0.1 eV lower at 5 of their 154 stable charges (3%), all in oxides.", "definitions": "Q is the mass-weighted distance along the straight line from the higher charge's minimum (x = 0) to the lower's (x = 1). A charge's relaxation energy is its energy at the other's structure above its own minimum. Its phonon energy is from the cell's curvature along Q about that minimum, and its Huang–Rhys factor counts the phonons in its relaxation. A barrier on the curves is the least classical energy at which the two states meet, with the carrier at its band's edge. Tunnelling or a crossing off the line can make a real activation energy far lower, and a repulsive centre's field adds to it. Marcus's is (released − λ)²/4λ, for the mean relaxation energy λ, where the two are within twofold. A capture is inverted if it releases more than the final charge's relaxation energy. Light's energies are vertical ones, between the level and that band's edge. They're given where they lie in the gap and both charges keep the carrier on the defect, and don't show that it glows. A width is at half height, for a Gaussian. It takes one vibration along the line for all those in the cell, and so is narrower than they would give wherever soft and stiff ones both take part. A cross-section is for direct capture by many phonons alone, into one final structure, and is the coefficient over √(3kT/m), with the density-of-states mass. It leaves out capture through excited or hydrogen-like states, other vibrations, Auger capture and light, so a real one can be far larger. The carrier is taken to be in its band, though many oxides trap holes by themselves. A host's atom between the sites, with an empty site beside it, has sometimes just swung aside by about 1 Å, with its bonds whole. A small v is a vacancy.", "notes_with_values_in_HSE06_unless_they_name_another_method": ["Some of these results are doubtful; see the notes after them."], "band_gap_eV": {"HSE06": 2.24, "DD-r²SCAN": 2.49, "HISS": 2.63, "r²SCAN": 1.8}, "level_above_valence_band_eV": {"HSE06": 1.54, "DD-r²SCAN": 1.57, "HISS": 1.68, "r²SCAN": 1.26}, "distance_between_the_minima_u½Å": {"HSE06": 12.9, "DD-r²SCAN": 12.49, "HISS": 11.83, "r²SCAN": 12.7}, "longest_move_of_an_atom_Å": {"HSE06": 0.78, "DD-r²SCAN": 0.76, "HISS": 0.72, "r²SCAN": 0.77}, "part_of_each_relaxation_energy_from_ions_beyond_the_cell_eV": 0.04, "states": [{"charge": 1, "net_spin_μB": 0, "structure_in_HSE06": "One Bi lies on a 4-fold site of Zn, with 4 Te at 2.97 to 2.98 Å.", "relaxation_energy_eV": {"HSE06": 0.69, "DD-r²SCAN": 0.71, "HISS": 0.74, "r²SCAN": 0.66}, "phonon_energy_meV": {"HSE06": 7, "DD-r²SCAN": 8, "HISS": 8, "r²SCAN": 7}, "Huang_Rhys_factor": {"HSE06": 91.0, "DD-r²SCAN": 91.0, "HISS": 90.0, "r²SCAN": 88.0}}, {"charge": 0, "net_spin_μB": 1, "structure_in_HSE06": "One Bi lies 0.80 Å from a 4-fold site of Zn, with 4 Te at 2.97 to 3.40 Å and 3 Zn at 3.80 Å.", "relaxation_energy_eV": {"HSE06": 0.71, "DD-r²SCAN": 0.74, "HISS": 0.74, "r²SCAN": 0.66}, "phonon_energy_meV": {"HSE06": 5, "DD-r²SCAN": 6, "HISS": 6, "r²SCAN": 5}, "Huang_Rhys_factor": {"HSE06": 120.0, "DD-r²SCAN": 120.0, "HISS": 120.0, "r²SCAN": 120.0}}], "electron_capture": {"reaction": "Bi_Zn(+1) + e⁻ → Bi_Zn(0)", "centre": "attractive", "energy_released_eV": {"HSE06": 0.71, "DD-r²SCAN": 0.92, "HISS": 0.96, "r²SCAN": 0.54}, "barrier_rests_on_an_extended_curve_in": "DD-r²SCAN and HISS", "barrier_on_the_curves_eV": {"HSE06": 0.0, "DD-r²SCAN": 0.01, "HISS": 0.02, "r²SCAN": 0.01}, "Marcus's_barrier_eV": {"HSE06": 0.0, "DD-r²SCAN": 0.01, "HISS": 0.02, "r²SCAN": 0.01}, "emitted_light_eV": {"DD-r²SCAN": 0.18, "HISS": 0.21}, "absorbed_light_that_frees_the_carrier_eV": {"HSE06": 1.4, "DD-r²SCAN": 1.63, "HISS": 1.7, "r²SCAN": 1.2}, "direct_multiphonon_cross_section_at_300_K_cm²": {"HSE06": 2.1e-13, "DD-r²SCAN": 1.4e-13, "HISS": 1e-13, "r²SCAN": 1.2e-13}, "its_range_among_the_hybrids_in_decades": 0.3, "in_HSE06": {"coupling_eV_per_u½Å": 0.0076, "coupling_taken_at": "Bi_Zn(0)", "Sommerfeld_factor_at_300_K": 5.4, "coefficient_at_300_K_cm³_per_s": 7.3e-06, "cross_section_cm²": {"150 K": 5.8e-13, "450 K": 1.2e-13}, "its_activation_energy_near_300_K_eV": -0.04}}, "hole_capture": {"reaction": "Bi_Zn(0) + h⁺ → Bi_Zn(+1)", "centre": "neutral", "energy_released_eV": {"HSE06": 1.54, "DD-r²SCAN": 1.57, "HISS": 1.68, "r²SCAN": 1.26}, "barrier_on_the_curves_eV": {"HSE06": "not found, as the level stops moving", "DD-r²SCAN": "not found, as the level stops moving", "HISS": "not found, as the level stops moving", "r²SCAN": "not found, as the level stops moving"}, "Marcus's_barrier_eV": {"HSE06": 0.25, "DD-r²SCAN": 0.25, "HISS": 0.29, "r²SCAN": 0.14}, "emitted_light_eV": {"HSE06": 0.85, "DD-r²SCAN": 0.86, "HISS": 0.93, "r²SCAN": 0.6}, "its_width_at_0_K_eV": {"HSE06": 0.11, "DD-r²SCAN": 0.12, "HISS": 0.13, "r²SCAN": 0.11}, "absorbed_light_that_frees_the_carrier_eV": {"DD-r²SCAN": 2.32, "HISS": 2.42}, "no_cross_section": "The curves give none."}, "agreement_between_methods": {"the_level_lies": {"in the gap's upper half": "HSE06, DD-r²SCAN, HISS and r²SCAN"}, "the_electron's_capture_is": {"not inverted": "HSE06 and r²SCAN", "inverted": "DD-r²SCAN and HISS"}, "the_hole's_capture_is": {"inverted": "HSE06, DD-r²SCAN, HISS and r²SCAN"}, "range_of_λ_among_the_hybrids_as_percent_of_its_mean": 6}, "atoms_in_HSE06": {"orbital_that_takes_the_carrier": "By Löwdin's projections at x = 0.43 and one k-point, which can make like atoms differ, it has 53% on Bi1 (mostly p) and 24% on Te1 (mostly p), and 2% on the half of the atoms that is furthest from the defect.", "bonds_and_near_distances_that_change_most_Å_from_+1_to_0": ["Te1–Bi1 2.975 → 3.395", "Zn1–Te1 2.673 → 2.612", "Zn3–Te1 2.673 → 2.612", "Zn2–Te1 2.673 → 2.612", "Zn3–Te6 2.635 → 2.666", "Zn3–Te5 2.635 → 2.666"], "columns": "atom | place at x = 0, in Å from the defect's middle | move to x = 1, in Å | moments at x = 0 and 1, in μB | Bader charges likewise", "nearest_atoms": ["Bi1 | 0.00 0.00 0.00 | 0.45 -0.45 0.45 | 0.00 0.56 | 0.81 0.58", "Te1 | -1.72 1.72 -1.72 | 0.21 -0.21 0.21 | 0.00 0.15 | -0.60 -0.62", "Te2 | 1.71 -1.72 -1.73 | 0.05 -0.05 -0.14 | 0.00 0.02 | -0.60 -0.63", "Te3 | -1.73 -1.72 1.71 | -0.14 -0.05 0.05 | 0.00 0.02 | -0.60 -0.63", "Te4 | 1.72 1.73 1.72 | 0.05 0.14 0.05 | 0.00 0.02 | -0.60 -0.63", "Zn1 | -3.14 3.14 0.04 | 0.10 -0.10 -0.10 | 0.00 0.01 | 0.64 0.64", "Zn2 | 0.04 3.14 -3.14 | -0.10 -0.10 0.10 | 0.00 0.01 | 0.64 0.64", "Zn3 | -3.14 -0.04 -3.14 | 0.10 0.10 0.10 | 0.00 0.01 | 0.64 0.64", "Te5 | -4.61 -1.53 -1.54 | 0.00 0.02 -0.02 | 0.00 0.00 | -0.64 -0.64", "Te6 | -1.53 -1.53 -4.61 | -0.03 0.02 0.00 | 0.00 0.00 | -0.64 -0.64"]}, "curves_in_HSE06": {"columns": "x | Q in u½Å | the cell's energy in eV above its own minimum, of Bi_Zn(+1) | of Bi_Zn(0). Brackets mark a point that the curve leaves out, as one charge's electrons are changing their state there or before it, and a dash one that wasn't obtained.", "points": ["-1.37 | -17.64 | 2.646 | –", "-1.04 | -13.40 | 1.424 | –", "-0.71 | -9.11 | 0.621 | –", "-0.37 | -4.80 | 0.162 | (0.649)", "0.00 | 0.00 | 0.000 | 0.675", "0.14 | 1.84 | 0.021 | 0.486", "0.29 | 3.69 | 0.081 | 0.329", "0.43 | 5.53 | 0.172 | 0.205", "0.57 | 7.37 | 0.287 | 0.112", "0.71 | 9.21 | 0.414 | 0.049", "0.86 | 11.06 | 0.540 | 0.012", "1.00 | 12.90 | 0.655 | 0.000", "1.39 | 17.87 | 0.899 | 0.094", "1.77 | 22.83 | 1.213 | 0.431", "2.15 | 27.80 | (1.757) | 1.083", "2.54 | 32.77 | – | 2.045"]}, "host_crystal": {"primitive_cell_Å": ["3.0570 -3.0570 0.0000", "-3.0570 0.0000 -3.0570", "3.0570 3.0570 0.0000"], "supercell_matrix": [[-3, -6, -3], [-3, 0, 3], [-3, 0, -3]], "nearest_image_Å": 18.3, "means_over_directions_in_r²SCAN": {"optical_permittivity": 7.84, "static_permittivity": 10.5, "mean_longitudinal_optical_phonon_meV": 25}, "masses_of_one_band_and_valley_in_HSE06": {"electron": {"density_of_states": 0.12, "harmonic_mean": 0.12}, "hole": {"density_of_states": 0.73, "harmonic_mean": 0.23}}}, "notes_on_the_results": {"notes_with_values_in_HSE06_unless_they_name_another_method": ["In HSE06, DD-r²SCAN, HISS and r²SCAN the level stops moving along the line before it reaches the valence band. An excited state, which an extended curve may follow, or other motions could still take it there, so this doesn't show that holes are captured slowly.", "In HSE06, DD-r²SCAN, HISS and r²SCAN an atom moves by over 0.6 Å, so one straight vibration describes the change only roughly."]}, "run_times": ["HSE06 relaxation and search for lower electronic states in our DFT code, 3 runs (216 atoms): 34 to 41 s each on one H100.", "HSE06 in our DFT code: both charges' relaxations, the points of both curves, and the searches for lower electronic states (216 atoms): 420 s on one H100.", "HSE06 relaxation of the perfect supercell, and band edges in the primitive cell, in our DFT code (216 atoms): 14 s on one H100.", "HSE06 electron–phonon couplings with the band edges in our DFT code (216 atoms): 261 s on one H100.", "DD-r²SCAN in our DFT code: both charges' relaxations, the points of both curves, and the searches for lower electronic states (216 atoms): 1,249 s on one H100.", "DD-r²SCAN relaxation of the perfect supercell, and band edges in the primitive cell, in our DFT code (216 atoms): 34 s on one H100.", "HISS in our DFT code: both charges' relaxations, the points of both curves, and the searches for lower electronic states (216 atoms): 504 s on one H100.", "HISS relaxation of the perfect supercell, and band edges in the primitive cell, in our DFT code (216 atoms): 26 s on one H100.", "r²SCAN in our DFT code: both charges' relaxations, the points of both curves, and the searches for lower electronic states (216 atoms): 6,606 s on 32 vCPUs (AMD EPYC 9755).", "r²SCAN relaxation of the perfect supercell, and band edges in the primitive cell, in our DFT code (216 atoms): 102 s on 32 vCPUs (AMD EPYC 9755)."]}